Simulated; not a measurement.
{"formula": "ScTl", "space_group": "P4/mmm", "property": "optical response and colour of a metal", "method": {"name": "r²SCAN", "program": "dft", "known_error": "In our tests on 21 metals, its reflectance near 633 nm missed the measured one by 4 percentage points in the median, but by 19 to 28 in copper, TiN and AuAl₂, and in an earlier test by 38 in VN."}, "notes": ["The spectrum is that of independent particles, without local fields or spin–orbit coupling. The free electrons' damping isn't calculated, but taken as 0.1 eV. The transitions between bands are smeared by 0.1 eV, and their lifetimes, which would smooth peaks and dips, are left out.", "A reflectance is a flat surface's at normal incidence, and the colour is that of its mirror reflection in daylight. They and ε are means over polarisations. The film is free-standing and has that mean ε, and the sunlight is AM1.5G. The sphere is far smaller than the wavelength, and a value for a range is a mean over photon energy. The dip is the lowest clear local minimum from 390 to 750 nm, and its place is only rough.", "These are the figures of the magnetic order that is given, and can change much with that order. The plasma energy and colour can be far off if the moments are false.", "The lowest plasmon is taken as the first energy at which ε₁ rises through zero with an ε₂ under 2, or under 5 if that zero is sharp. The strongest peak of energy loss can lie far higher. Over 8 eV ε₁ often grazes zero, so the plasmon can be many eV wide, and another zero could have counted. Its energy hasn't been tested against measurement.", "The remaining notes are on the crystal's structure and ground state.", "r²SCAN can give a metal moments that are too large, or that the real one lacks, and can choose the wrong order."], "caution": "The crystal's structure or ground state is in some doubt; see the notes after the results.", "values": {"unscreened_plasma_energy_of_free_electrons_eV": 4.48, "least_unscreened_plasma_energy_over_polarisations_eV": 3.78, "polarisation_of_plasmon_and_onset": "across c", "lowest_plasmon_eV": 11.58, "interband_onset_eV": null, "reflectance_percent": {"450 nm": 52, "550 nm": 54, "633 nm": 53, "650 nm": 52}, "permittivity_at_633_nm": {"ε1": 2.9, "ε2": 22}, "dip_in_reflectance": {"wavelength_nm": 720, "reflectance_percent": 49}, "interband_ε2": {"0.5 eV": 42, "0.75 eV": 28, "1 eV": 27, "1.25 eV": 18, "1.5 eV": 19, "2 eV": 21, "3 eV": 12, "5 eV": 10}, "colour_CIELAB": {"L*": 78, "a*": -1, "b*": 1, "C*": 2}, "sunlight_absorbed_by_an_opaque_piece_percent": 44, "daylight_through_a_10_nm_film_percent": 22, "width_of_hyperbolic_range_eV": 0.0, "absorption_of_a_small_sphere_in_water_um2_per_um3": {"400 to 700 nm": 15, "700 to 1350 nm": 6.6}, "mean_interband_ε2_from_800_to_2500_nm": 25}, "structure": {"cell": {"a": 3.266, "c": 4.298}, "sites": [["Sc", "1a", 0, 0, 0], ["Tl", "1d", 0.5, 0.5, 0.5]], "relaxed_in": "r²SCAN", "starting_structure": "a calculated one, made by putting other elements into a structure from the Materials Project or the Crystallography Open Database and relaxing it with the learned potential PET-OMat"}, "ground_state": {"method": "r²SCAN", "program": "dft", "energy_above_hull_meV_per_atom": 0, "magnetic_order": "antiferromagnetic", "kind_of_order_is_decided_in_this_method": false}, "notes_on_the_results": {"notes": ["The free electrons' plasma energy is 4.48 eV (4.8 across c and 3.8 along c). The plasmon is given for light polarised across c, where the crystal conducts best. That polarisation's ε₁ first rises through zero at 1.37 eV, but with an ε₂ of 20 that is too damped to count as a plasmon. The lowest zero that is sharp, or has little loss, is the plasmon at 11.58 eV.", "Up to 8 eV, the mean ε₂ of the transitions between bands has local peaks of 15 at 3.8 eV and 3.3 at 7.2 eV. For light polarised across c, the ε₂ of the transitions between bands is already over 1 at 0.3 eV, the lowest energy that is looked at, so no onset is given. A clear window, in which it stays under 1 just above the plasmon, is looked for only where the plasmon lies under 5 eV.", "At 633 nm, by axis, ε is 1.4 + 25i across c and 6.1 + 16i along c. Depending on the polarisation, it reflects 56% across c and 45% along c, a contrast of 11 points.", "The absorption of a small sphere of it in water has no strong, clear peak between 0.5 and 5 eV, but rises to 50 μm² per μm³ by 5 eV. The sphere's plasmon needs ε₁ near −3.5 and a small ε₂.", "From 2.13 eV to 3.40 eV, ε₁ is negative for one polarisation and positive for another, and that is the widest of several such stretches. But to count as hyperbolic it has to be larger in size than ε₂ in both, and no such range is 0.05 eV wide. Within that stretch it comes nearest at 3.08 eV, where ε is −3.4 + 12i across c and 2.9 + 10i along c.", "The remaining notes are on the crystal's structure and ground state.", "Learned potentials relaxed some other structures of this formula and put them higher, and DFT didn't calculate them, so one may still be lower.", "The magnetic order is undecided, since the lowest states are too close to rank with confidence."]}, "run_times": {"this_property": ["r²SCAN single point with independent-particle optics (4 atoms, 2,304 k-points, 62 bands, k·p interpolation between the k-points, spin-polarised): 65 s on 4 vCPUs (AMD EPYC)."]}}